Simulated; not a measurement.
{"title": "A matched pair for the selective deposition of Ru: Ru(dmbd)(CO)₃, with no inhibitor, on Ru(0001) and on Ta₂O₅", "precursor": "Ru(dmbd)(CO)₃ [tricarbonyl(2,3-dimethylbutadiene)ruthenium]", "co-reactant": "H₂ [hydrogen]", "series": ["Selective deposition: each precursor, with no inhibitor, on two surfaces. The first is bare Ru(0001), and the second is amorphous Ta₂O₅ with 4.7 OH per nm²", "Selective deposition: Ru(dmbd)(CO)₃ [tricarbonyl(2,3-dimethylbutadiene)ruthenium], with no inhibitor, on two surfaces. The first is bare Ru(0001), and the second is each member in turn"], "method": "Plane-wave PAW DFT, on periodic slabs. Learned potentials quenched any glass and proposed the poses and paths, and r²SCAN+rVV10 refined the lowest, so it gives the structures, bond lengths and charges. The other functionals' energies are single points on those structures, with hybrids only where the slab has a gap. A lower pose or path may exist, and only a few sorts of first reaction were searched.", "known_errors": "Such calculations failed our test of whether they predict a measured selectivity. A kinetic rule, which we fixed beforehand, turned their energies into a call of growth on one surface, on the other, or with no selectivity. It was right for 22 of 50 published cases (44%), where always saying “no selectivity” is right for 25. Of the 25 selective cases it got 6 and had 3 backwards, and it called 9 of the other 25 selective. Where all the functionals agreed it was right for 19 of 38. On 24 further cases it got 11, as does that same guess. This tests the slabs, the energies and that rule together, and says nothing of any one energy's accuracy. The simpler comparisons of rates that are given here weren't tested themselves, and neither they nor the methods' agreement should be read as a forecast of whether or where a film grows. Each surface is one small, ideal patch, which is taken to stay as it is. A rate is that of the most reactive site that was found, however scarce, so a face with few such sites can seem as reactive as one with many. Steps, grain boundaries, dirt, later reactions, the precursor's decomposition in the gas and the growth of nuclei are left out, so a ratio of first steps' rates isn't a film's selectivity. This method's transition states missed our check against measurements: r²SCAN+rVV10 put 18 of 19, mostly of small molecules on silicon and metals, lower against the gas than experiments do, and was off by 0.38 eV on average (76% of their mean size, or 3.7 decades in a rate at 250 °C), and rev-vdW-DF2 by 0.30 eV (59%). A second check judged r²SCAN+rVV10's mean errors by pass marks that we fixed beforehand. Its measurements are mostly of small molecules, and its desorptions mostly of weakly bound ones, near 200 K. The 55 free-energy barriers to desorption from metals were 22% off, mostly too high, which passes, but is no better than guessing one value for all (rev-vdW-DF2 was 30% off, mostly too low, and misses). Without Au and Ag r²SCAN+rVV10's error is 32%, which would miss. The 31 on bare oxides and graphite were 18% off, which passes (rev-vdW-DF2 was 29% off, and misses). The 20 prefactors of desorption were 1.5 decades off, mostly too high, which only just passes, but is no better than guessing one value for all. The 16 free-energy barriers to a first reaction on metals were 26% off, mostly too low, which misses (rev-vdW-DF2 was 26% off, mostly too low, and misses). The 14 free-energy barriers to a layer's decomposition on metals were 51% off, mostly too high, which misses, and is no better than guessing one value for all (rev-vdW-DF2 was 50% off, and misses). The worst was four times too high, in a perfect layer that left its fragments no free site, and 3 more layers gave no value. The 10 chances that a precursor reacts at a collision were 4.2 decades off, too high in 8, which misses, and is no better than guessing one value for all (rev-vdW-DF2 was 4.0 decades off, too high in 8, and misses). About half of those references are our estimates from the dose that saturates a face, whereas the calculation is for its best site. The 12 chances that H₂ or CH₄ reacts at a collision with a metal were 1.6 decades off, too high in 12, which passes (rev-vdW-DF2 was 1.0 decades off, too high in 10, and passes). The 43 full layers' densities were 27% off, which misses. On metals the outcome was right for 42 of 43 molecules that react on heating, and 18 of 27 that leave whole, which misses. Another 5 of its slowest cases hadn't ended. No rate was checked for a precursor of Mo, Ru or Hf, on a native oxide, or for any precursor on a layer. The Ta₂O₅ slab isn't in its lowest form. The values here count from the slab as it was prepared, unless they say otherwise.", "definitions": "Energies are electronic ones, in eV, with no zero-point term. A binding energy, a top and a reaction energy count from the surface and the molecule apart, and are negative where they lie lower. A reaction's top is its highest saddle, or what stands in for one, and its products may lie higher still. Its barrier is that top above the whole molecule's bound state, as it's given. No barrier was searched between that state and the gas or a path's start, so the desorption barrier is taken as the binding's size. A reaction's values are those of the site where its path was followed, and its product may lie lower at another. A table of the fastest reaction's rates takes each method's own fastest at each temperature. A star marks what is bound to the surface, and ·H a molecule or ligand that has taken up a hydrogen.", "rates": {"about": "Rates are by transition-state theory, from each named method's energies on r²SCAN+rVV10's structures, with a value for each temperature. The spread is the range of the methods' logarithms. rev-vdW-DF2 and optB88-vdW are close kin, so their agreement shows little. Gases are ideal, with their translation, rigid rotation, symmetry number and spin. Calculated vibrations are r²SCAN+rVV10's harmonic ones, of the whole molecule and of the surface's light atoms that it engages. A small imaginary one counts as real, and any under 50 cm⁻¹ is raised to that. Estimated vibrations come from a rule of ours, which turns a gas's rigid motions into soft vibrations and is fitted to calculated ones, so their prefactors are only typical ones. On 919 calculated states, most of them outside that fit, it misses the free energy's thermal part by 12% on average (about 13-fold in a rate at 280 °C), and by far more with bulky ligands, so it's shifted to match a like calculated state where there is one. Where H₂ meets a precursor's fragment, the estimate for a top or an added product is instead the median of the like calculated ones, which misses those by 7% on average. Every site is taken to cover 0.2 nm², to match the calculated one, to ignore its neighbours and to trap each molecule that strikes it while it's empty. Desorption follows from that by detailed balance. “At once” marks a constant over kT/h, about 10¹³ s⁻¹, where this theory fails and no spread is given. A reaction's rate is how fast an unreacted site is converted for good, if that were its only reaction. A product can fall back until its by-product leaves, or until a further step uses it up, which is assumed to take a second. Only the time that a site spends unreacted is counted, so a rate can exceed that step's. A reaction with no barrier, whose product lies below the bound molecule, is taken straight from the gas, with no wait as that molecule, so its rate is an upper limit. An H atom that splits off an arriving molecule on a metal is assumed not to return. The rate includes the wait for a molecule, so it can't exceed the collisions, and methods that all reach that limit may still differ on the barrier. Tunnelling, other conformers and a weakly bound molecule's free gliding are left out, so the spread isn't the whole error. These are single steps on an ideal face, and not rates of growth.", "celsius": [150, 250, 350], "pressures_Pa": {"precursor": 10, "co-reactant": 100}}, "surfaces": {"Ru(0001)": {"is": "bare Ru(0001)", "work_function_eV": {"r²SCAN+rVV10": 5.15}}, "Ta₂O₅": {"is": "amorphous Ta₂O₅ with 4.7 OH per nm²", "note": "This is one patch of 1.3 nm² of one glass, whose sites differ from each other and from other patches'.", "slab's_band_edges_from_the_vacuum_eV": {"r²SCAN+rVV10": {"highest_filled": -6.63, "lowest_empty": -2.87}, "HSE06-D3(BJ)": {"highest_filled": -7.41, "lowest_empty": -2.54}}}}, "precursor_on_the_clean_surfaces": {"Ru(0001)": {"cell": "1.01 nm², 64 atoms before the gas, 3×3 k-points and 540 eV", "whole_molecule": {"held_by": "9 bonds between its C and the face's Ru, 3 bonds between its O and the face's Ru and 3 bonds between its Ru and the face's Ru", "shortest_distances_Å": {"its C to the face's Ru": 2.13, "its O to the face's Ru": 2.13, "its Ru to the face's Ru": 2.76}, "its_most_stretched_bond": "C–O, by 9%", "bader_charge_of_the_bound_molecule_e": -1.48, "binding_energy_eV": {"r²SCAN+rVV10": -4.14, "rev-vdW-DF2": -3.49, "optB88-vdW": -3.22, "spread": "0.92 eV (22%)"}, "vibrations": "calculated", "desorption": {"log10_prefactor_per_second_at_250_C": 20.8, "log10_rate_constant_per_second": {"r²SCAN+rVV10": [-28.4, -19.0, -12.6], "rev-vdW-DF2": [-20.7, -12.7, -7.4], "optB88-vdW": [-17.4, -10.1, -5.1], "spread": [11.0, 8.9, 7.5]}}}, "fastest_reaction_by_r²SCAN+rVV10_at_250_C": {"equation": "Ru(dmbd)(CO)₃ → Ru(dmbd)(CO)₂* + CO*", "doubts": ["Some of these results are doubtful; see the notes after them."], "sort": "scission of its Ru–CO bond", "bader_charge_of_the_gas's_atoms_at_its_end_e": -1.04, "reaction_energy_eV": {"r²SCAN+rVV10": -4.6, "rev-vdW-DF2": -3.95, "optB88-vdW": -3.8, "spread": "0.80 eV (17%)"}, "vibrations": "calculated", "notes_on_the_results": {"doubts": ["No barrier was found on the path to its product, so its rate is an upper limit.", "Its reaction energy is that of a lower form of the product, to which no way was calculated."]}}, "log10_rate_of_the_fastest_reaction_per_site_per_second": {"r²SCAN+rVV10": [4.2], "rev-vdW-DF2": [4.2], "optB88-vdW": [4.2]}, "other_reactions": [{"equation": "Ru(dmbd)(CO)₃ → C₉H₉O₃Ru* + H*, by C–H scission", "doubts": ["Some of these results are doubtful; see the notes after them."], "r²SCAN+rVV10": {"top_eV": -3.85, "reaction_energy_eV": -4.82}, "notes_on_the_results": {"doubts": ["In its product's settled form a further bond (Ru–C) is 43% longer than in the gas, and so has all but parted.", "Its reaction energy is that of a lower form of the product, to which no way was calculated."]}}]}, "Ta₂O₅": {"cell": "1.27 nm², 102 atoms before the gas, 1×1 k-points and 540 eV", "whole_molecule": {"held_by": "2 hydrogen bonds between its O and the face's H", "shortest_distances_Å": {"its O to the face's H": 2.15}, "bader_charge_of_the_bound_molecule_e": 0.01, "binding_energy_eV": {"r²SCAN+rVV10": -1.17, "rev-vdW-DF2": -0.97, "optB88-vdW": -1.31, "HSE06-D3(BJ)": -1.34, "ωB97M-V": -1.2, "spread": "0.37 eV (32%)"}, "vibrations": "calculated", "desorption": {"log10_prefactor_per_second_at_250_C": 18.3, "log10_rate_constant_per_second": {"r²SCAN+rVV10": [5.6, 8.1, 9.7], "rev-vdW-DF2": [8.1, 10.0, 11.3], "optB88-vdW": [3.9, 6.7, 8.5], "HSE06-D3(BJ)": [3.6, 6.4, 8.3], "ωB97M-V": [5.3, 7.8, 9.5], "spread": [4.5, 3.6, 3.0]}}}, "fastest_reaction_by_r²SCAN+rVV10_at_250_C": {"equation": "O–H* + Ru(dmbd)(CO)₃ → O–Ru(CO)₃(dmbd·H)*", "doubts": ["Some of these results are doubtful; see the notes after them."], "sort": "addition of the face's O–H to its dmbd ligand and its Ru", "lengths_at_its_top_Å": {"O–H, parting": 1.39, "H–C, forming": 1.36, "Ru–O, forming": 3.22}, "barrier_eV": {"r²SCAN+rVV10": 0.92, "rev-vdW-DF2": 0.9, "optB88-vdW": 0.96, "HSE06-D3(BJ)": 0.95, "ωB97M-V": 0.94, "spread": "0.06 eV (7%)"}, "top_eV": {"r²SCAN+rVV10": -0.25, "rev-vdW-DF2": -0.06, "optB88-vdW": -0.35, "HSE06-D3(BJ)": -0.39, "ωB97M-V": -0.25, "spread": "0.33 eV (132%)"}, "reaction_energy_eV": {"r²SCAN+rVV10": -1.24, "rev-vdW-DF2": -1.0, "optB88-vdW": -1.33, "HSE06-D3(BJ)": -1.25, "ωB97M-V": -1.27, "spread": "0.33 eV (27%)"}, "vibrations": "calculated", "log10_prefactor_per_second_at_250_C": 11.9, "notes_on_the_results": {"doubts": ["By r²SCAN+rVV10 at 250 °C its product mostly falls back, so its rate rests on the assumed further step, and would be higher if that is quicker.", "Another proposed path, which might be lower, came to nothing in DFT.", "Its reaction energy is that of a lower form of the product, to which no way was calculated."]}}, "log10_rate_of_the_fastest_reaction_per_site_per_second": {"r²SCAN+rVV10": [-2.0, -4.5, -6.2], "rev-vdW-DF2": [-4.8, -6.8, -7.9], "optB88-vdW": [-1.4, -3.7, -4.4], "HSE06-D3(BJ)": [-4.4, -5.8], "ωB97M-V": [-1.6, -4.2, -5.2]}, "other_reactions": [{"equation": "Ru(dmbd)(CO)₃ → Ru(dmbd)(CO)₂* + CO", "r²SCAN+rVV10": {"top_eV": 0.61, "reaction_energy_with_the_by_product_in_the_gas_eV": 0.29}}]}}, "co_reactant_on_the_clean_surface": {"Ru(0001)": {"cell": "1.01 nm², 64 atoms before the gas, 3×3 k-points and 510 eV", "doubts": ["Some of these results are doubtful; see the notes after them."], "whole_molecule": {"held_by": "2 bonds between its H and the face's Ru", "shortest_distances_Å": {"its H to the face's Ru": 1.7}, "its_most_stretched_bond": "H–H, by 28%", "bader_charge_of_the_bound_molecule_e": -0.07, "binding_energy_eV": {"r²SCAN+rVV10": -0.68, "rev-vdW-DF2": -0.51, "optB88-vdW": -0.43, "spread": "0.25 eV (37%)"}, "vibrations": "calculated", "desorption": {"log10_prefactor_per_second_at_250_C": 14.7, "log10_rate_constant_per_second": {"r²SCAN+rVV10": [7.1, 8.5, 9.5], "rev-vdW-DF2": [9.1, 10.2, 10.9], "optB88-vdW": [10.1, 11.0, 11.6], "spread": [3.0, 2.5, 2.1]}}}, "fastest_reaction_by_r²SCAN+rVV10_at_250_C": {"equation": "H₂ → H* + H*", "doubts": ["Some of these results are doubtful; see the notes after them."], "sort": "scission of its H–H bond", "lengths_at_its_top_Å": {"H–H, parting": 1.17}, "bader_charge_of_the_gas's_atoms_at_its_end_e": -0.56, "barrier_eV": {"r²SCAN+rVV10": 0.02, "rev-vdW-DF2": 0.03, "optB88-vdW": 0.04, "spread": "0.02 eV"}, "top_eV": {"r²SCAN+rVV10": -0.66, "rev-vdW-DF2": -0.48, "optB88-vdW": -0.38, "spread": "0.28 eV (42%)"}, "reaction_energy_eV": {"r²SCAN+rVV10": -1.38, "rev-vdW-DF2": -1.17, "optB88-vdW": -1.04, "spread": "0.34 eV (25%)"}, "vibrations": "calculated", "notes_on_the_results": {"doubts": ["By r²SCAN+rVV10 at 250 °C its H could return within a second, so its rate holds only if that H is carried off."]}}, "log10_rate_of_the_fastest_reaction_per_site_per_second": {"r²SCAN+rVV10": [6.3, 6.2, 6.2], "rev-vdW-DF2": [6.3, 6.2, 6.2], "optB88-vdW": [6.3, 6.2, 6.2], "spread": [0.0, 0.0, 0.0]}, "notes_on_the_results": {"doubts": ["The bound molecule has a bond far longer than in the gas (H–H, by 28%), so it's only loosely called whole."]}}}, "co_reactant_on_what_the_precursor_leaves_at_250_C": {"Ta₂O₅": {"the_fragment": "It's the product of O–H* + Ru(dmbd)(CO)₃ → O–Ru(CO)₃(dmbd·H)*. The fragment is taken as given. By r²SCAN+rVV10 at 250 °C and 10 Pa it forms at 10^0.2 s⁻¹ for each site, and falls back at 10^4.7 s⁻¹. That first reaction has doubts of its own. ·H₂ marks a ligand that has taken up two hydrogens. An atom that is called the face's may be the fragment's.", "cell": "1.27 nm², 125 atoms before the gas, 1×1 k-points and 540 eV", "doubts": ["Some of these results are doubtful; see the notes after them."], "whole_molecule": {"held_by": "no bond or hydrogen bond, going by distances", "shortest_distances_Å": {"its H to the face's O": 2.56}, "bader_charge_of_the_bound_molecule_e": 0.0, "binding_energy_eV": {"r²SCAN+rVV10": -0.11, "rev-vdW-DF2": -0.11, "optB88-vdW": -0.15, "HSE06-D3(BJ)": -0.14, "ωB97M-V": -0.14, "spread": "0.04 eV (36%)"}, "vibrations": "calculated", "desorption": {"log10_prefactor_per_second_at_250_C": 12.6, "log10_rate_constant_per_second": {"r²SCAN+rVV10": [12.4, 12.4, 12.5], "rev-vdW-DF2": [12.4, 12.5, 12.5], "optB88-vdW": [11.9, 12.0, 12.1], "HSE06-D3(BJ)": [12.1, 12.2, 12.2], "ωB97M-V": [12.1, 12.2, 12.3], "spread": [0.5, 0.5, 0.4]}}}, "fastest_reaction_by_r²SCAN+rVV10_at_250_C": {"equation": "Ru(CO)₃(dmbd·H)* + H₂ → RuH(CO)₃* + dmbd·H₂", "doubts": ["Some of these results are doubtful; see the notes after them."], "sort": "transfer of its hydrogen to the fragment's dmbd·H", "lengths_at_its_top_Å": {"H–H, parting": 0.99, "H–C, forming": 1.65, "Ru–H, forming": 1.72}, "barrier_eV": {"rev-vdW-DF2": 0.85, "optB88-vdW": 0.81, "HSE06-D3(BJ)": 0.61, "ωB97M-V": 0.76}, "top_eV": {"rev-vdW-DF2": 0.74, "optB88-vdW": 0.66, "HSE06-D3(BJ)": 0.47, "ωB97M-V": 0.63}, "reaction_energy_with_the_by_product_in_the_gas_eV": {"r²SCAN+rVV10": 0.86, "rev-vdW-DF2": 0.8, "optB88-vdW": 0.9, "HSE06-D3(BJ)": 0.7}, "the_same_with_the_product_settled_to_a_lower_form_which_the_rates_do_not_use_eV": {"r²SCAN+rVV10": 0.5, "rev-vdW-DF2": 0.47, "optB88-vdW": 0.6, "HSE06-D3(BJ)": 0.47, "ωB97M-V": 0.47, "spread": "0.13 eV (26%)"}, "desorption_barrier_of_the_by_product_eV": {"r²SCAN+rVV10": 1.47, "rev-vdW-DF2": 1.25, "optB88-vdW": 1.43, "HSE06-D3(BJ)": 1.42, "ωB97M-V": 1.51, "spread": "0.26 eV (18%)"}, "vibrations": "calculated", "log10_prefactor_per_second_at_250_C": 10.7, "notes_on_the_results": {"doubts": ["A stretch of its way has no located saddle, and a higher one may lie there."]}}, "log10_rate_of_the_fastest_reaction_per_site_per_second": {"rev-vdW-DF2": [-5.4, -3.6, -2.4], "optB88-vdW": [-4.4, -2.8, -1.7], "HSE06-D3(BJ)": [-2.1, -1.0, -0.2], "ωB97M-V": [-4.0, -2.5, -1.4]}, "other_reactions": [{"equation": "Ru(CO)₃(dmbd·H)* + H₂ → RuH(CO)₃(dmbd·H)* + H*, with that H on an atom that held the fragment, and then RuC₉H₁₂O₃ leaves to the gas", "doubts": ["Some of these results are doubtful; see the notes after them."], "r²SCAN+rVV10": {"top_eV": 0.89, "reaction_energy_with_the_by_product_in_the_gas_eV": 0.89}, "notes_on_the_results": {"doubts": ["Its saddle is very loose, or another motion's.", "Its by-product was taken away and the rest relaxed. A short scan of any bond that held it met nothing harder than the reaction itself, but no saddle was searched for, so the rate is an upper limit."]}}], "notes_on_the_results": {"doubts": ["D3's coefficients for Ru switch near these structures, by a step of about 0.09 eV for each such atom, so HSE06-D3(BJ)'s values are less sure."]}}}, "comparison": {"about": "These are calculated steps on ideal slabs, and no forecast of whether or where a film grows, even where the methods agree. A rule that we built on such steps called 22 of 50 published cases of selective deposition rightly (44%), where always saying “no selectivity” gets 25. What follows comes from the same states as the rates above. The precursor's uptake is how often an empty site gains it for at least a second. Where the bound molecule stays that long, every collision is assumed to count, less any that a calculated saddle before that state turns back. Otherwise it's the collisions times the chance of its likeliest reaction that leaves its central atom there. It has a range where a product can fall back or carry that atom off, or where the whole molecule, if it ignored its neighbours, would fill most sites but leaves within a second, as the further step that uses that state up takes a second or no time. Where r²SCAN+rVV10 has a by-product leave within that second, its calculated exit is the further step, and gives no range.", "log10_of_the_precursor's_uptake_on_Ru(0001)_over_that_on_Ta₂O₅": {"r²SCAN+rVV10": ["3.4 to 6.2", "4.0 to 8.7", "4.3 to 10.4"], "rev-vdW-DF2": ["5.6 to 8.9", "5.8 to 10.9", "5.9 to 12.0"], "optB88-vdW": ["0.0 to 5.1", "3.1 to 7.8", "3.6 to 8.5"], "spread": [5.6, 3.1, 3.5]}, "at_250_C": "By r²SCAN+rVV10, on Ru(0001) the precursor binds by 4.1 eV and stays, and is assumed to be taken up at every collision, which is an upper limit, as any barrier on its way in is left out. On Ta₂O₅ the precursor is taken up by reacting (O–H* + Ru(dmbd)(CO)₃ → O–Ru(CO)₃(dmbd·H)*), at about 10^-5 s⁻¹, or at about 10^0 s⁻¹ if that product, which can fall back, is used up at once. On Ta₂O₅ that reaction may have an easier way than the one that is given, so the rate may be too low. Its calculated uptake is at least tenfold faster on Ru(0001) by all 3 methods."}}